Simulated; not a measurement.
{"step": "TiBr4* + AlCl2* → AlBrCl2* + TiBr3*", "face": "Al₃Ti(110)", "about": "Part of a network of reactions for the thermal atomic layer deposition of Al3Ti on itself. The slab was cut from the crystal at rev-vdW-DF2's lattice (a = 3.833, c = 8.610 Å), and is 8.1 Å thick, with its lowest 57% of atoms held and Al outermost. In rev-vdW-DF2 it had the lowest surface energy of 23 endings of 9 low-index faces that aren't polar, each in its smallest cell, at chemical potentials midway between those of the film's equilibria with its two neighbouring solids. In rev-vdW-DF2's tests of this slab with Cl, CO and an adatom, a finer k-mesh than the energies' moved an energy of adsorption by up to 0.03 eV (1.9%), a wider cell (where the site was the same) by 0.007 eV (0.5%), and more held layers by 0.07 eV (4.5%), where the percentages are of those energies' mean size.", "method": "Plane-wave PAW DFT in our DFT code. rev-vdW-DF2 made the structures and vibrations, from starts that learned potentials proposed, and r²SCAN+rVV10, optB88-vdW and RPBE are single points on those structures. optB88-vdW is close kin to rev-vdW-DF2, so their agreement shows little, and RPBE has no dispersion, so it binds large fragments too weakly. A star marks what is adsorbed. Each fragment is alone in its cell on a clean face, where a film that grows is crowded and rough. Energies are electronic, with no zero-point energy unless they say so. The slab is Al66Ti18, with its lowest 48 atoms held, in a cell of 1.40 nm² by 25 Å, with a dipole correction. Its k-mesh is 2×2 shifted for structures and 3×3 shifted for energies, which are extrapolated from a Gaussian smearing of 0.2 eV. Each energy had a search for lower electronic states. rev-vdW-DF2's also tested for a magnet, and the other methods have spin only where it found one. Wavenumbers are with the slab held still, so by the reduced mass the stretch of a bond to one of its atoms is too low, by up to about half where that atom is much the lighter. Reactants and products are each at their lowest found, and apart, from runs that aren't among those timed here. For a metal complex that any cycle doses, a whole silane, H2, O2, O3 and N2O, that is only among the forms in which it lands from the gas. Atoms count as bonded within 1.22 times the sum of their covalent radii plus 0.1 Å, and hollows of different stacking aren't told apart.", "search": "The learned potential PET-MAD began 18 scans and 40 guesses with the bonds half made, and refined the lowest, which it also tried at 24 other places. Another learned potential climbed from 32 copies of the lowest tops. DFT tried 3 of the lowest paths, and a lower one may exist. Moves between sites and conformers are taken to be faster than the step. One calculator jumped between all these structures, which is the likely cause of any warning on its trajectory's energy.", "known_errors": ["Against 15 barriers of small molecules on Ru, Rh, Ir and NiAl, derived from measurements (three are those of functionals that match molecular beams, one of them RPBE), the mean absolute error was 0.41 eV (46% of the mean size) in rev-vdW-DF2, 0.50 (55%) in r²SCAN+rVV10, 0.35 (39%) in optB88-vdW and 0.16 (18%) in RPBE. On average rev-vdW-DF2 put the 7 from the gas 0.56 eV (77%) too low, the 5 splittings on the surface 0.29 eV (31%) too low and the 3 recombinations 0.28 eV (22%) too high. In rev-vdW-DF2, 29 differences between them of over 0.2 eV (0.87 on average) were 58% off, and 86% had the right sign. So rev-vdW-DF2 missed our pass mark (0.2 eV and 25%, with differences under 50% off and 85% right in sign). RPBE met it. Trends between faces are barely tested. No measured case had a halogen, a precursor or a large ligand, or was on Mo or a silicide.", "In all 26 whole reactions that were checked against tabulated enthalpies (of metal halides, carbonyls and RuO₄), all four methods put the way from the gaseous precursor to the film too far uphill, by a mean 1.6 to 1.9 eV a molecule (47% to 57% of the mean size). Their spread doesn't show this error, and how it's shared among the steps is unknown.", "A random 162 steps were searched again on PET-MAD alone, about three times as hard and from another seed. In rev-vdW-DF2 its top was over 0.1 eV lower (about 14% of a typical barrier) in 24, and that much higher in 11. Only 10 of the lower ones were converged saddles that lead to the products, and those were at most 0.5 eV lower.", "As a test of the program alone, VASP made r²SCAN+rVV10 single points on the same structures for 1099 steps of smaller fragments without spin. Its barriers differed from our DFT code's by a mean 0.004 eV (0.6% of their mean size), and by at most 0.03."], "outcome": "The top is a saddle that was converged on DFT's forces, with a negative curvature along its mode. DFT relaxations from its two sides gave the structures before and after it. Those could stop at 0.05 eV/Å, so either may be a shelf and no true minimum.", "top_above_the_reactants_eV": {"rev-vdW-DF2": 0.25, "r²SCAN+rVV10": 0.22, "optB88-vdW": 0.24, "RPBE": 0.35, "range": "0.13 eV, 49% of their mean size (0.03 eV without RPBE)"}, "reaction_energy_eV": {"rev-vdW-DF2": 0.05, "r²SCAN+rVV10": -0.03, "optB88-vdW": 0.03, "RPBE": -0.04, "range": "0.09 eV, of values near zero (0.08 eV without RPBE)", "signs": "differ, but only by RPBE's"}, "rates": {"about": "By transition-state theory, at kT/h over the highest in free energy of the top and the two sides, with no tunnelling, diffusion or count of equivalent paths. Where two fragments meet, a constant is per site, and is to be multiplied by both coverages. The adsorbate's atoms vibrate harmonically on a rigid slab, with imaginary modes and those under 50 cm⁻¹ raised to that, which understates the entropy of what is loosely bound.", "°C": [200, 300, 400], "forward": {"rev-vdW-DF2_zero_point_change_to_the_top_eV": -0.01, "rev-vdW-DF2_prefactor_over_the_top_at_300_°C_per_s": "1.7e+12", "log10_rate_constant_per_s": {"rev-vdW-DF2": [9.7, 10.1, 10.5], "r²SCAN+rVV10": [9.9, 10.3, 10.6], "optB88-vdW": [9.8, 10.2, 10.5], "RPBE": [8.6, 9.2, 9.7], "range": [1.3, 1.1, 0.9], "range_without_RPBE": [0.2, 0.2, 0.1]}}, "backward": {"rev-vdW-DF2_zero_point_change_to_the_top_eV": -0.01, "rev-vdW-DF2_prefactor_over_the_top_at_300_°C_per_s": "1.2e+12", "log10_rate_constant_per_s": {"rev-vdW-DF2": [10.0, 10.4, 10.6], "r²SCAN+rVV10": [9.5, 9.9, 10.2], "optB88-vdW": [9.9, 10.3, 10.5], "RPBE": [7.9, 8.7, 9.2], "range": [2.1, 1.7, 1.4], "range_without_RPBE": [0.5, 0.5, 0.4]}}}, "in_rev-vdW-DF2": {"apart": {"TiBr4*": "Ti to 4 Al and 1 Ti; Br to 1 Al (×4)", "AlCl2*": "Al to 4 Al and 1 Ti; Cl to 1 Al", "AlBrCl2*": "Al to 4 Al and 1 Ti; Cl to 1 Al (×2)", "TiBr3*": "Ti to 4 Al and 1 Ti; Br to 1 Al (×3)"}, "along_the_path": {"before": {"eV_against_the_top_on_the_structures_mesh": -0.23, "parting_Ti1–Br2_Å": 2.6, "forming_Br2–Al6_Å": 3.26, "bonded": "Ti to 4 Al and 1 Ti; Br to 1 Al (×4); Al to 4 Al and 1 Ti; Cl to 1 Al"}, "top": {"eV_against_the_top_on_the_structures_mesh": 0.0, "parting_Ti1–Br2_Å": 3.25, "forming_Br2–Al6_Å": 2.53, "bonded": "Ti to 4 Al and 1 Ti; Br to 1 Al (×4); Al to 4 Al and 1 Ti; Cl to 1 Al (×2)"}, "after": {"eV_against_the_top_on_the_structures_mesh": -0.15, "parting_Ti1–Br2_Å": 4.61, "forming_Br2–Al6_Å": 2.46, "bonded": "Ti to 4 Al and 1 Ti; Br to 1 Al (×4); Al to 4 Al and 1 Ti; Cl to 1 Al (×2)"}}, "at_the_top": {"bonds_to_the_slab_Å": {"Ti1–Ti(s)": [2.75], "Ti1–Al(s)": [2.98, 2.99, 2.99, 3.01], "Br2–Al(s)": [2.81], "Br3–Al(s)": [2.62], "Br4–Al(s)": [2.52], "Br5–Al(s)": [2.52], "Al6–Ti(s)": [2.67], "Al6–Al(s)": [2.85, 2.89, 2.9, 3.03], "Cl7–Al(s)": [2.44], "Cl8–Al(s)": [2.7]}, "own_bonds_Å": {"Ti1–Br3": 2.52, "Ti1–Br4": 2.58, "Ti1–Br5": 2.59, "Br2–Al6": 2.53, "Al6–Cl7": 2.32, "Al6–Cl8": 2.25}, "bader_charge_e": -2.13, "bader_charges_e": {"Ti1": 1.14, "Br2": -0.75, "Br3": -0.67, "Br4": -0.69, "Br5": -0.69, "Al6": 1.21, "Cl7": -0.86, "Cl8": -0.83}, "work_function_eV": {"clean": 4.3, "with_it": 4.77}, "d_band_centre_of_the_bonded_atoms_when_clean_eV": 1.23, "moment_of_the_cell_μB": 0.38, "largest_move_of_a_slab_atom_Å": 0.11, "wavenumbers_cm-1": "35i 27 38 50 53 70 80 83 90 96 100 112 114 116 119 125 151 186 190 213 268 279 318 378", "structure_Å": "Ti1 0.00 0.00 1.56; Br2 2.12 -2.20 2.67; Br3 1.85 1.41 2.52; Br4 -1.48 -1.85 2.58; Br5 -1.70 1.69 2.54; Al6 2.64 -4.33 1.40; Cl7 1.05 -5.71 2.39; Cl8 4.35 -5.29 2.50; Ti(s) 0.00 0.01 -1.19; Al(s) -1.39 -2.19 0.08; Al(s) 1.39 2.18 0.06; Al(s) 1.38 -2.15 -0.04; Al(s) -1.38 2.19 0.08; Ti(s) 2.71 -4.28 -1.27; Al(s) 1.30 -6.47 0.08; Al(s) 4.11 -2.14 -0.07; Al(s) 4.11 -6.42 0.06"}}, "doubts": ["Some of these results are doubtful; see the notes after them."], "notes_on_the_results": {"doubts": ["TiBr4* has a moment in r²SCAN+rVV10 that differs from rev-vdW-DF2's by over 2 μB, so that energy may include the slab's own magnetism.", "TiBr4* had the program's warning on its electronic state: unconfirmed state.", "TiBr3* has a moment in r²SCAN+rVV10 that differs from rev-vdW-DF2's by over 2 μB, so that energy may include the slab's own magnetism.", "TiBr3* had the program's warning on its electronic state: unconfirmed state.", "The top has a moment in r²SCAN+rVV10 that differs from rev-vdW-DF2's by over 2 μB, so that energy may include the slab's own magnetism."]}, "run_times": ["a search for a fragment's poses with the learned potential PET-MAD (89 atoms): 945 s on 16 vCPUs (Intel Xeon).", "a search for a step's saddles with the learned potential PET-MAD (92 atoms): 568 s on 16 vCPUs (Intel Xeon).", "rev-vdW-DF2 search for a saddle and its ends in our DFT code, with the learned potential PET-MAD choosing the steps (92 atoms): 856 s on 16 vCPUs (AMD EPYC).", "rev-vdW-DF2 relaxation of a slab in our DFT code (84 atoms): 22 s on 16 vCPUs (AMD EPYC).", "rev-vdW-DF2 single point on a slab in our DFT code, with a search for lower electronic states, 3 runs (84 to 92 atoms): 16 to 228 s each on 16 vCPUs (AMD EPYC).", "r²SCAN+rVV10 single point on a slab in our DFT code, with a search for lower electronic states, 2 runs (84 to 92 atoms): 87 to 707 s each on 16 vCPUs (AMD EPYC).", "optB88-vdW single point on a slab in our DFT code, with a search for lower electronic states, 2 runs (84 to 92 atoms): 23 to 258 s each on 16 vCPUs (AMD EPYC).", "RPBE single point on a slab in our DFT code, with a search for lower electronic states, 2 runs (84 to 92 atoms): 21 to 122 s each on 16 vCPUs (AMD EPYC).", "searches for saddles and their ends with a learned potential, and not DFT (92 atoms): 10 s on one shared H100.", "rev-vdW-DF2 force constants of an adsorbate by finite differences in our DFT code, 2 runs (92 atoms): 364 to 450 s each on 16 vCPUs (AMD EPYC)."]}